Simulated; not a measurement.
{"formula": "CoIr4Ga3", "space_group": "I4/mmm", "property": "orbital make-up of the electronic states", "method": {"name": "r²SCAN, with Löwdin's projections of the states", "program": "our DFT code", "known_error": "In our tests on 61 crystals, our DFT code and VASP agreed within 0.05 eV on a centre and 1 point on a share nine times in ten, but another choice of orbitals often changes a share by 10 to 60% of itself, and typically moves a centre by 0.1 eV, or by 0.3 for an early metal's d and 0.7 for a metal's p."}, "notes": ["Our DFT code projects the states on free atoms' orbitals, made orthogonal by Löwdin's method, and our own script averages over energy, so counts and shares are approximate.", "A shell's centre is the mean energy of the middle 80% of its filled states, over all its element's atoms, and its marks are the means around their 10% and 90% points. Its count includes its share of the bonds, so a formally empty shell has one too.", "Energies are from the Fermi level, and states are counted down to −12 eV, or −17 for Ga 4s and Ga 4p. A shell may have gaps between its marks, so its centre is a mean and needn't be a level. Weight in a distant band can pull a mark far out, and the centre too.", "Densities of states are of both spins, and are converged to about 5%, except beside narrow peaks and in dips. Those at the Fermi level are averaged over about 0.1 eV, so beside a steep edge they take in its tail.", "The rest of the states lies in shells that aren't named, such as most elements' outer s, or in no orbital, as between the atoms. Most metals' empty p shells aren't projected on, so their neighbours' counts and shares take in part of that weight.", "These states are calculated without spin–orbit coupling, which would split Ir 5d.", "The remaining notes are on the crystal's structure and ground state.", "r²SCAN can give a metal moments that are too large, or that the real one lacks, and can choose the wrong order."], "values": {"filled_shells": {"Co 3d": {"electrons_per_atom": 7.6, "centre_eV": -2.16, "lower_mark_eV": -4.7, "upper_mark_eV": -0.4}, "Ir 5d": {"electrons_per_atom": 8.1, "centre_eV": -3.28, "lower_mark_eV": -6.0, "upper_mark_eV": -1.2}, "Ga 4s": {"electrons_per_atom": 1.0, "centre_eV": -8.39, "lower_mark_eV": -10.9, "upper_mark_eV": -4.3}, "Ga 4p": {"electrons_per_atom": 2.2, "centre_eV": -5.12, "lower_mark_eV": -9.1, "upper_mark_eV": -1.8}}, "states_at_the_fermi_level_per_eV_per_atom": 0.18, "mean_states_per_eV_per_atom_in_ranges_from_the_fermi_level": {"−1.5 to 0 eV": 0.74, "−0.3 to 0 eV": 0.28, "0 to 0.3 eV": 0.16, "0 to 1.5 eV": 0.47}, "shares_at_the_fermi_level_percent": {"Ir 5d": 57, "Co 3d": 20, "Ga 4p": 12, "Ga 4s": 2, "the rest": 9}, "states_at_the_fermi_level_per_eV_per_atom_of_its_element": {"Co 3d": 0.28, "Ir 5d": 0.2, "Ga 4s": 0.008, "Ga 4p": 0.058}}, "structure": {"cell": {"a": 4.251, "c": 12.013}, "sites": [["Co", "2a", 0, 0, 0], ["Ir", "8g", 0, 0.5, 0.1256], ["Ga", "2b", 0, 0, 0.5], ["Ga", "4e", 0, 0, 0.2467]], "relaxed_in": "r²SCAN", "starting_structure": "a calculated one from the Alexandria database"}, "ground_state": {"method": "r²SCAN", "program": "our DFT code", "energy_above_hull_meV_per_atom": 0, "magnetic_order": "ferromagnetic"}, "notes_on_the_results": {"notes": ["Within 1.5 eV of the Fermi level the density of states, per eV and atom and averaged over about 0.1 eV, is highest (1.33) at −1.40 eV. Within 1.5 eV of the Fermi level it is lowest (0.12) at +0.45 eV."]}, "run_times": {"this_property": ["Our DFT code, r²SCAN single point with density of states (8 atoms, 9×9×9 k-mesh, 16×16×16 k-mesh for the density of states, spin-polarised): 36 s on 16 vCPUs (AMD EPYC)."]}}